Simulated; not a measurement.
{"formula": "TlTiSbO6", "space_group": "P312", "property": "Mössbauer parameters", "of": {"nucleus": "121Sb"}, "method": {"name": "r²SCAN", "program": "dft", "known_error": "In our tests its isomer shifts missed 16 measured ones by 0.5 mm/s on average, and its quadrupole couplings missed 83 measured ones of various elements, three of them Sb's, by 10% in the median."}, "notes": ["The parameters are for atoms at rest. Velocities are for the γ ray of 37.13 keV. The coupling is eQVzz, for the ground level's tabulated quadrupole moment Q of −543 mb (Stone, IAEA, INDC(NDS)-0833, 2021).", "The isomer shift is against InSb, from the density at the nucleus by a straight line that is fitted to the measured shifts of 16 sites. In our tests that line put InSb itself at +0.47 mm/s, and not at zero. How well it ranks similar crystals hasn't been tested.", "Spin–orbit coupling is left out, which can move the gradients at and beside Tl and Sb. In our tests it moved some heavy elements' by next to nothing, and Bi's in Bi₂Se₃ by over half.", "The remaining notes are on the crystal's structure and ground state.", "The gap in r²SCAN is typically 20 to 30% too narrow, by our tests."], "values": {"sites": {"Sb": {"isomer_shift_mm_per_s": 8.09, "quadrupole_coupling_mm_per_s": -1.57, "Vzz_1e21_V_per_m2": 3.59, "asymmetry": 0, "Vzz_axis": "along c"}}}, "structure": {"cell": {"a": 5.209, "c": 4.699}, "sites": [["Tl", "1a", 0, 0, 0], ["Ti", "1d", "1/3", "2/3", 0.5], ["Sb", "1f", "2/3", "1/3", 0.5], ["O", "6l", 0.0026, 0.3645, 0.2746]], "relaxed_in": "r²SCAN", "starting_structure": "a calculated one, made by putting other elements into a structure from the Materials Project or the Crystallography Open Database and relaxing it with the learned potential PET-OMat"}, "ground_state": {"method": "r²SCAN", "program": "dft", "energy_above_hull_meV_per_atom": 31, "magnetic_order": "none"}, "notes_on_the_results": {"notes": ["By Löwdin's projections, Sb's valence shell holds 0.97 s and 1.75 p electrons, of which the p orbital along the axis of Vzz holds 0.57 electrons, and the two across it 0.59 each on average. These counts move charge from anions to cations, so they compare only between sites with like neighbours, and to about 0.03 electron. In our tests an imbalance of under 0.2 electron followed the gradient poorly. In a few test crystals an s electron was worth about −19 mm/s of shift, and a p electron +1."]}, "run_times": {"this_property": ["r²SCAN single point with electric field gradients (9 atoms, 392 k-points): 32 s on 4 vCPUs (Intel Xeon).", "r²SCAN single point (9 atoms, 392 k-points): 30 s on 4 vCPUs (Intel Xeon).", "Together these used 4.1 vCPU-minutes."]}}